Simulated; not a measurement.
{"formula": "Ce3UO8", "space_group": "R-3m", "property": "electric field gradients and quadrupole couplings", "method": {"name": "r²SCAN+U (U = 1 eV on Ce and 1 eV on uranium)", "program": "dft", "known_error": "In our tests on 74 crystals, none a known magnet or with a U, 83 quadrupole couplings lay typically 10% from the measured ones, but small ones can be far off, and in four salts with nearly degenerate d orbitals Fe's Mössbauer splittings were mostly 1.6 to 3 times too large."}, "notes": ["The gradients are for atoms at rest. Vzz is the tensor's principal value of largest size. A coupling is the size of eQVzz/h, for the isotope's tabulated quadrupole moment Q (Stone, IAEA, INDC(NDS)-0833, 2021). A site's number counts its element's sites in the structure's order.", "Spin–orbit coupling is left out, which can move the gradients at and beside Ce and U. In our tests it moved some heavy elements' by next to nothing, and Bi's in Bi₂Se₃ by over half.", "The gradients are those of the magnetic state, whose order, uneven filling of the orbitals or slight distortion can give a site a gradient or an asymmetry that the structure's symmetry forbids. Where it makes a site's atoms differ, the largest is given. An NQR line leaves out the hyperfine field of that order, which would split it.", "The remaining notes are on the crystal's structure and ground state.", "The ground state's moments on uranium are the spins alone, without the orbital moments that spin–orbit coupling brings. The real moments on uranium, and their order, may be quite different, or they may vanish.", "r²SCAN+U can choose the wrong magnetic order, or give one to a crystal that really has none."], "caution": "Some of these results are doubtful; see the notes after them.", "values": {"sites": {"Ce1": {"Vzz_1e21_V_per_m2": null}, "Ce2": {"Vzz_1e21_V_per_m2": null}, "U": {"Vzz_1e21_V_per_m2": null}, "O1": {"Vzz_1e21_V_per_m2": 0.16, "asymmetry": 0.83, "Vzz_axis": "at right angles to c", "isotope": "17O", "quadrupole_coupling_size_MHz": 0.101, "highest_NQR_line_MHz": 0.027}, "O2": {"Vzz_1e21_V_per_m2": -0.7, "asymmetry": 0.97, "Vzz_axis": "at right angles to c", "isotope": "17O", "quadrupole_coupling_size_MHz": 0.434, "highest_NQR_line_MHz": 0.115}, "O3": {"Vzz_1e21_V_per_m2": -0.47, "asymmetry": 0.11, "Vzz_axis": "towards a neighbouring Ce", "isotope": "17O", "quadrupole_coupling_size_MHz": 0.289, "highest_NQR_line_MHz": 0.087}, "O4": {"Vzz_1e21_V_per_m2": 0.96, "asymmetry": 0.44, "Vzz_axis": "along c (towards a neighbouring U)", "isotope": "17O", "quadrupole_coupling_size_MHz": 0.592, "highest_NQR_line_MHz": 0.172}}}, "structure": {"cell": {"a": 3.891, "c": 37.265}, "sites": [["Ce", "3a", 0, 0, 0], ["Ce", "6c", 0, 0, 0.2502], ["U", "3b", 0, 0, 0.5], ["O", "6c", 0, 0, 0.0635], ["O", "6c", 0, 0, 0.1833], ["O", "6c", 0, 0, 0.3128], ["O", "6c", 0, 0, 0.4429]], "relaxed_in": "r²SCAN+U (U = 1 eV on Ce and 1 eV on uranium)", "starting_structure": "a calculated one from the Alexandria database"}, "ground_state": {"method": "r²SCAN+U", "program": "dft", "energy_above_hull_meV_per_atom": 3, "magnetic_order": "ferromagnetic", "kind_of_order_is_decided_in_this_method": false}, "notes_on_the_results": {"notes": ["In 10²¹ V/m², Vzz comes out as −1.4 (asymmetry 0.08) at Ce1, +1.39 (asymmetry 0.62) at Ce2 and −17.9 (asymmetry 0.15) at U. That isn't given as a value, since the f shell may be partly filled, and this calculation can't be relied on for which of its orbitals are filled.", "By Löwdin's projections, O2's p orbital along the axis of Vzz holds 1.61 electrons, and the two across it 1.60 each on average; O3's p orbital along the axis of Vzz holds 1.62 electrons, and the two across it 1.61 each on average; O4's p orbital along the axis of Vzz holds 1.57 electrons, and the two across it 1.62 each on average. These counts move charge from anions to cations, so they compare only between sites with like neighbours, and to about 0.03 electron. In our tests an imbalance of under 0.2 electron followed the gradient poorly.", "Where the asymmetry is near 1, Vzz's sign and axis say little.", "The remaining notes are on the crystal's structure and ground state.", "The magnetic order is undecided, since the lowest states are too close to rank with confidence.", "An order of the f orbitals strains the crystal by up to 0.7%, which is averaged out in the structure that is given.", "The electrons with a U may settle in several states, and this is the lowest that a search found in this cell.", "The crystal comes out as a metal with its U, which suits insulators: a U favours moments, and an order of charges or orbitals that would open a gap can be missed."]}, "run_times": {"this_property": ["r²SCAN+U single point with electric field gradients, 2 runs (12 atoms, spin-polarised): 97 s (588 k-points) and 2.7 min (1,280 k-points) on 16 vCPUs.", "r²SCAN+U single point (12 atoms, 676 k-points, spin-polarised): 2.3 min on 16 vCPUs (Intel Xeon).", "Together these used 1.8 vCPU-hours."]}}